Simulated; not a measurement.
{"formula": "BiCuOSe", "space_group": "P4/nmm", "property": "self-trapping of a carrier as a small polaron", "of": {"carrier": "hole"}, "method": {"name": "r²SCAN supercell at one k-point, searched from several distortions in PBEsol, with the carrier's self-interaction avoided by taking its energy from an orbital of the distorted, neutral cell and its forces from a run with a twentieth of it", "program": "VASP 6.6.1, with our DFT code for the permittivities", "known_error": "In 34 cases in oxides and halides, of which only three were free holes, it agreed with measurement on whether a carrier traps itself."}, "notes": ["The values leave out spin–orbit coupling.", "The remaining notes are on the crystal's structure and ground state.", "The ground state's two gaps alone don't show whether spin–orbit coupling has inverted the bands.", "r²SCAN puts Cu's and Ag's filled d levels too high, so such a compound's gap is typically 0.6 to 1.1 eV too narrow, and can close.", "With spin–orbit coupling a gap in r²SCAN is usually too narrow, unless the bands are inverted, so it needn't be nearer the real one than the gap without."], "structure": {"origin_choice": 2, "cell": {"a": 3.916, "c": 9.035}, "sites": [["Bi", "2c", 0.25, 0.25, 0.3612], ["Cu", "2a", 0.75, 0.25, 0], ["O", "2b", 0.75, 0.25, 0.5], ["Se", "2c", 0.25, 0.25, 0.8276]], "relaxed_in": "r²SCAN", "starting_structure": "a calculated one from the Materials Project"}, "values": {"trapping_energy_eV": 0.0}, "ground_state": {"method": "r²SCAN", "program": "our DFT code", "energy_above_hull_meV_per_atom": 0, "magnetic_order": "none"}, "notes_on_the_results": {"notes": ["The supercell has 64 atoms, and its images lie 11.1 Å apart. In that cell, at one mean-value k-point, away from Γ, VASP relaxed seven starting distortions with PBEsol, in which none bound the hole, and then the likeliest of them with r²SCAN. In r²SCAN, at that k-point, the undistorted cell's highest filled orbital is 58% on Cu, 30% on Se and 7% on Bi, counting only what lies within spheres about the atoms.", "No self-trapped hole was found. From the likeliest starting structure it spread too far to count as localised in both functionals, even when the forces that it exerts on the atoms were artificially increased. So the trapping energy is given as 0. A large polaron, wider than the cell, isn't ruled out.", "A starting distortion around a single atom was calculated for Cu, Se, O and Bi."]}, "run_times": {"this_property": ["Our DFT code, r²SCAN single point (8 atoms, 64 k-points): 7 s on 4 vCPUs (Intel Xeon).", "Our DFT code, r²SCAN single point (8 atoms, 256 k-points): 6 s on 4 vCPUs (Intel Xeon).", "Our DFT code, r²SCAN DFPT Γ-point phonons, permittivity and Born charges with their ground state (8 atoms, 256 k-points, 1,014-point k-mesh for the density and further k-points of its own for the field's response): 2.1 min on 4 vCPUs (AMD EPYC 9R45).", "Our DFT code, r²SCAN DFPT Γ-point phonons with their ground state (8 atoms, 1,152 k-points): 6 s on one H100 GPU."]}}